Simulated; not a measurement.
{"formula": "Tl2AgPSe4", "space_group": "I-4", "property": "effective masses", "method": {"name": "r²SCAN+rVV10 without spin–orbit coupling or phonons, as the bare bands' conductivity masses, averaged over each edge's carriers at 300 K", "program": "The DFT code and BoltzTraP2 26.3.1", "known_error": "In our tests against HSE06 with spin–orbit coupling, r²SCAN's mean masses were 8% off for the electrons of 12 semiconductors and 13% off for the holes of nine, which were mostly too light."}, "notes": ["A carrier's mass is the harmonic mean over directions.", "The distance to the next band is the least at one k-point, among the states within 0.1 eV of the edge.", "Spin–orbit coupling on its heavy atoms can change the masses markedly.", "Coordinates of k are in the reciprocal axes of the conventional cell.", "The remaining notes are on the crystal's structure and ground state.", "r²SCAN+rVV10 puts Cu's and Ag's filled d levels too high, so such a compound's gap is typically 0.6 to 1.1 eV too narrow, and can close."], "values": {"electron_mass_mₑ": 0.61, "electron_masses_by_direction_mₑ": {"in the ab plane": 0.73, "along c": 0.47}, "electron_density_of_states_mass_mₑ": 0.93, "effective_density_of_conduction_states_at_300_K_per_cm3": 2.3e+19, "conduction_bottom_at": "zone-boundary point k = (0.5, 0.5, 0.5)", "distance_to_the_next_conduction_band_eV": 0.76, "hole_mass_mₑ": 0.56, "hole_masses_by_direction_mₑ": {"in the ab plane": 0.4, "along c": 2.7}, "hole_density_of_states_mass_mₑ": 0.87, "effective_density_of_valence_states_at_300_K_per_cm3": 2e+19, "valence_top_at": "zone-boundary point k = (0, 0, 1)", "distance_to_the_next_valence_band_eV": 0.67}, "structure": {"cell": {"a": 7.602, "c": 7.704}, "sites": [["Tl", "2a", 0, 0, 0], ["Tl", "2c", 0, 0.5, 0.25], ["Ag", "2b", 0, 0, 0.5], ["P", "2d", 0, 0.5, 0.75], ["Se", "8g", 0.1463, 0.2973, 0.5989]], "relaxed_in": "r²SCAN+rVV10", "starting_structure": "a calculated one from the Alexandria database"}, "ground_state": {"method": "r²SCAN+rVV10", "program": "dft", "energy_above_hull_meV_per_atom": 44, "magnetic_order": "none"}, "run_times": {"this_property": ["r²SCAN+rVV10 single point with band energies (8 atoms, 45 k-points, bands at 42 k-points): 8 s on 4 vCPUs (AMD EPYC).", "r²SCAN+rVV10 single point with band energies, 5 runs (8 atoms, 45 k-points): from 18 s (bands at 235 k-points) to 37 s (bands at 320 k-points) on 16 vCPUs (Intel Xeon), summing to 2.1 min.", "BoltzTraP2, band interpolation and Boltzmann transport (8 atoms, 2 bands, 612 irreducible k-points): 19 s on 4 vCPUs (AMD EPYC).", "Together these used 35 vCPU-minutes."]}}